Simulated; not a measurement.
{"formula": "BaV8O16", "space_group": "P-1", "property": "electronic permittivity and Born charges", "method": {"name": "HSE06 perturbation theory, with the ions held, on the structure from r²SCAN+U (U = 1 eV on V), in its magnetic order", "program": "dft", "known_error": "In our tests of HSE06 on 15 magnetic insulators, beside four in which it gave no value or didn't finish, the electronic permittivity was typically 6% from the measured one, and no crystal's mean error was much over 10%, except in two compounds of Eu, whose values were 20 and 51% too high."}, "notes": ["The indices and the reflectance, at normal incidence, hold well below the gap and above the vibrations, and the polarisability is by Clausius and Mossotti's relation. A single permittivity is a mean over directions, and the single index and the reflectance follow from the mean electronic permittivity. The principal indices are listed lowest first, and the birefringence is their spread.", "Tensors have x along a and y in the plane of a and b, and a Born tensor is that of the atom at its site's listed position, with a row for each direction of the field. An element's sites are numbered in the structure's order.", "The structure's stability wasn't tested in HSE06.", "The remaining notes are on the crystal's structure and ground state.", "In our tests on oxides, the gap in r²SCAN with a U missed measured ones by 0.5 eV on average, and was about as often too wide as too narrow.", "r²SCAN+U can choose the wrong magnetic order, or give one to a crystal that really has none."], "caution": "Some of these results are doubtful; see the notes after them.", "values": {"electronic_permittivity": 5.75, "refractive_index": 2.4, "principal_refractive_indices": [2.316, 2.371, 2.5], "birefringence": 0.184, "reflectance_below_the_gap": 0.169, "electronic_polarisability_Å3_per_formula_unit": 42.6, "electronic_permittivity_tensor": [[5.62, -0.01, -0.02], [-0.01, 5.76, -0.44], [-0.02, -0.44, 5.85]], "born_charges_e": [{"site": "Ba", "mean": 2.93, "tensor": [[2.11, 0.03, 0.03], [-0.04, 3.36, -0.33], [0.16, 0.2, 3.32]]}, {"site": "V1", "mean": 5.77, "tensor": [[5.32, 0.4, 0.12], [0.15, 4.56, 0.31], [0.16, 0.66, 7.43]]}, {"site": "V2", "mean": 5.34, "tensor": [[5.64, -0.01, -0.23], [0.18, 6.52, -1.15], [0.24, -1.42, 3.86]]}, {"site": "V3", "mean": 5.44, "tensor": [[5.69, -0.2, 0.29], [-0.23, 6.53, -1.41], [-0.14, -1.37, 4.09]]}, {"site": "V4", "mean": 3.42, "tensor": [[3.57, -0.71, 0.41], [-0.51, 2.44, 0.45], [0.44, 0.62, 4.26]]}, {"site": "O1", "mean": -3.01, "tensor": [[-2.98, 0, 0.05], [-0.14, -3.07, -1.86], [0.08, -1.71, -3.0]]}, {"site": "O2", "mean": -2.61, "tensor": [[-2.55, 0.11, -0.22], [-0.02, -3.73, 0.56], [-0.15, 0.52, -1.54]]}, {"site": "O3", "mean": -2.92, "tensor": [[-2.74, -0.39, 0.38], [-0.33, -2.93, 1.9], [0.42, 1.7, -3.08]]}, {"site": "O4", "mean": -2.5, "tensor": [[-2.29, -0.27, -0.5], [-0.19, -1.65, -0.01], [-0.22, -0.42, -3.55]]}, {"site": "O5", "mean": -2.38, "tensor": [[-2.47, 0.25, 0.21], [-0.03, -1.56, 0], [-0.18, -0.31, -3.11]]}, {"site": "O6", "mean": -2.84, "tensor": [[-2.4, 0.74, -0.76], [0.81, -2.9, 2.1], [-0.75, 2.18, -3.23]]}, {"site": "O7", "mean": -2.66, "tensor": [[-2.67, -0.05, 0.26], [0.09, -3.67, 0.53], [0.16, 0.49, -1.63]]}, {"site": "O8", "mean": -2.52, "tensor": [[-3.17, 0.11, -0.01], [0.23, -2.23, -1.27], [-0.14, -1.06, -2.17]]}]}, "structure": {"cell": {"a": 6.013, "b": 7.064, "c": 7.16, "alpha": 87.21, "beta": 78.24, "gamma": 77.89}, "sites": [["Ba", "1a", 0, 0, 0], ["V", "2i", 0.0842, 0.5023, 0.1793], ["V", "2i", 0.1723, 0.8154, 0.5004], ["V", "2i", 0.3361, 0.1856, 0.4885], ["V", "2i", 0.4204, 0.488, 0.8208], ["O", "2i", 0.0228, 0.2958, 0.6354], ["O", "2i", 0.1454, 0.0408, 0.3585], ["O", "2i", 0.161, 0.6369, 0.7042], ["O", "2i", 0.1613, 0.3538, 0.9615], ["O", "2i", 0.3217, 0.6439, 0.0523], ["O", "2i", 0.3265, 0.3671, 0.301], ["O", "2i", 0.3481, 0.9556, 0.6388], ["O", "2i", 0.4794, 0.7011, 0.3797]], "relaxed_in": "r²SCAN+U (U = 1 eV on V)", "starting_structure": "a calculated one from the Alexandria database"}, "ground_state": {"method": "r²SCAN+U", "program": "dft", "energy_above_hull_meV_per_atom": 5, "magnetic_order": "ferromagnetic", "kind_of_order_is_decided_in_this_method": false}, "notes_on_the_results": {"notes": ["Where the gap without exact exchange is narrow or closed, as it is here, HSE06's electronic permittivity can be far off.", "The remaining notes are on the crystal's structure and ground state.", "The magnetic order is undecided, since the lowest states are too close to rank with confidence.", "The gap depends on the order: in r²SCAN+U and on the same k-points, another state, with opposed spins and no net moment, has a gap that is 0.25 eV wider."]}, "run_times": {"this_property": ["HSE06 single point (25 atoms, 36 k-points, spin-polarised): 20 min on 16 vCPUs (AMD EPYC).", "HSE06 DFPT permittivity and Born charges with their ground state (25 atoms, 36 k-points, further k-points of its own for the field's response, spin-polarised): 19 min on 32 vCPUs (AMD EPYC).", "Together these used 15 vCPU-hours."]}}